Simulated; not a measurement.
{"formula": "Sr4BiAsO", "space_group": "I4mm", "property": "Seebeck coefficient against doping and temperature", "of": {"carriers": "holes"}, "method": {"name": "Boltzmann equation at a constant relaxation time, on HSE06's bands with spin–orbit coupling", "program": "The DFT code and BoltzTraP2 26.3.1", "known_error": "In our only tests with gaps over 1 eV in r²SCAN, on three oxides and TiCoSb, whose gaps reach 2.2 eV, it fell short of all 14 measured coefficients, typically by a third. Our tests had bands that were fitted to HSE06's levels at fewer k-points. Our checks add no k-points between the lines that a note describes, so a value can occasionally be off by several times what they show, above all where many bands cross near an edge, as in a supercell."}, "notes": ["Each mass is that of one parabolic band with as many holes and the same conductivity or Seebeck coefficient.", "While one sign of carrier conducts, the coefficient depends on how the relaxation time changes with energy, and not on its length. The second set of values has scattering in proportion to the density of states, which in doped crystals missed measurements by more, nearly always falling short, and sometimes had the wrong sign.", "The highest power factor is sought among the dopings of 10¹⁷ to 10²¹ per cm³ that give the coefficient the carriers' own sign, and leave the Fermi level within 0.5 eV of the gap.", "Doping only moves the Fermi level in the static crystal's bands, which is crude at 10²¹ per cm³. Phonon drag and polarons are left out, and whether the crystal can be so doped or so heated isn't calculated.", "The remaining notes are on the crystal's structure and ground state.", "Without spin–orbit coupling, the gap in r²SCAN+rVV10 of a compound of Pb, Bi or Po can be far wider than the real one, as it is in PbTe and Bi₂Te₃.", "With spin–orbit coupling a gap in r²SCAN+rVV10 is usually too narrow, so it needn't be nearer the real one than the gap without."], "caution": "Some of these results are doubtful; see the notes after them.", "structure": {"cell": {"a": 4.888, "c": 17.271}, "sites": [["Sr", "2a", 0, 0, 0], ["Sr", "2a", 0, 0, 0.3514], ["Sr", "4b", 0, 0.5, 0.1586], ["Bi", "2a", 0, 0, 0.8036], ["As", "2a", 0, 0, 0.5315], ["O", "2a", 0, 0, 0.143]], "relaxed_in": "r²SCAN+rVV10", "starting_structure": "a calculated one, made by putting other elements into a structure from the Materials Project or the Crystallography Open Database and relaxing it with the learned potential PET-OMat"}, "values": {"net_doping_per_cm3": [1e+18, 1e+19, 1e+20, 1e+21], "seebeck_coefficient_microvolt_per_K": {"300 K": [433, 239, 70, 25], "600 K": [510, 313, 128, 48], "900 K": [561, 364, 177, 69]}, "seebeck_coefficient_with_scattering_by_density_of_states_microvolt_per_K": {"300 K": [386, 198, 46, -5], "600 K": [468, 272, 87, -14], "900 K": [510, 314, 122, -12]}, "seebeck_coefficient_by_axis_microvolt_per_K": {"a": {"300 K": [433, 240, 70, 23], "600 K": [509, 312, 127, 44], "900 K": [559, 363, 175, 66]}, "c": {"300 K": [398, 208, 86, 60], "600 K": [538, 346, 205, 100], "900 K": [660, 472, 301, 125]}}, "conductivity_over_relaxation_time_1e18_per_ohm_m_s": {"300 K": [0.084, 0.82, 6.8, 30], "600 K": [0.07, 0.69, 5.9, 29], "900 K": [0.058, 0.57, 5.1, 27]}, "conductivity_over_relaxation_time_by_axis_1e18_per_ohm_m_s": {"a": {"300 K": [0.12, 1.2, 10, 42], "600 K": [0.1, 1.0, 8.8, 41], "900 K": [0.086, 0.85, 7.5, 39]}, "c": {"300 K": [0.0025, 0.023, 0.15, 5.4], "600 K": [0.0019, 0.019, 0.18, 5.0], "900 K": [0.0022, 0.022, 0.24, 4.5]}}, "undoped_seebeck_coefficient_microvolt_per_K": {"600 K": -95, "900 K": -94}, "undoped_seebeck_coefficient_with_scattering_by_density_of_states_microvolt_per_K": {"600 K": -559, "900 K": -357}, "undoped_seebeck_coefficient_by_axis_microvolt_per_K": {"a": {"600 K": -32, "900 K": -51}, "c": {"600 K": -1032, "900 K": -702}}, "undoped_conductivity_over_relaxation_time_1e18_per_ohm_m_s": {"600 K": 2.8e-05, "900 K": 0.0025}, "undoped_conductivity_over_relaxation_time_by_axis_1e18_per_ohm_m_s": {"a": {"600 K": 3.9e-05, "900 K": 0.0035}, "c": {"600 K": 5.3e-06, "900 K": 0.00049}}, "undoped_carriers_of_each_sign_per_cm3": {"600 K": 180000000000000.0, "900 K": 1.9e+16}, "fermi_level_below_the_valence_band_top_eV": {"300 K": [-0.07, 0.0, 0.11, 0.43], "600 K": [-0.19, -0.07, 0.09, 0.41], "900 K": [-0.34, -0.16, 0.05, 0.39]}, "conductivity_mass_in_electron_masses": {"300 K": [0.34, 0.34, 0.41, 0.94], "600 K": [0.4, 0.41, 0.47, 0.97], "900 K": [0.49, 0.49, 0.55, 1.0]}, "seebeck_mass_in_electron_masses": {"300 K": [0.63, 0.62, 0.52, 0.83], "600 K": [0.57, 0.56, 0.53, 0.8], "900 K": [0.56, 0.56, 0.56, 0.79]}, "highest_power_factor_over_relaxation_time_1e10_W_per_m_K2_s": {"300 K": 5.5, "600 K": 10, "900 K": 16}, "doping_at_that_power_factor_per_cm3": {"300 K": 3e+19, "600 K": 6e+19, "900 K": 1e+20}, "seebeck_coefficient_at_that_power_factor_microvolt_per_K": {"300 K": 163, "600 K": 171, "900 K": 163}, "gap_of_these_bands_eV": 1.22}, "ground_state": {"method": "r²SCAN+rVV10", "program": "dft", "energy_above_hull_meV_per_atom": 0, "magnetic_order": "none"}, "notes_on_the_results": {"notes": ["HSE06's levels were calculated at every k-point. A rough fit to them, from r²SCAN's bands, served only to choose the first of those k-points.", "The bands have a gap of 1.22 eV, against a gap of 1.06 eV in r²SCAN with spin–orbit coupling.", "Within 0.3 eV of their top, the valence bands have maxima at Γ (one valley).", "The sums count the calculated bands' states within 1.2 eV of the band edges, with BoltzTraP2's limit on the Fermi function's argument (fd._FD_XMAX) set to 60. For the second set, our script finds the mean squared velocity at each energy in bins of 0.005 meV, on up to eight randomly shifted k-meshes.", "BoltzTraP2 interpolated the bands from 192 k-points that symmetry leaves distinct, and misses further points near the edges by about 1 meV. The crystal's lattice planes lie up to 8.6 Å apart, so each k-point near a band edge was put on a line of 12 across the zone, at right angles to those planes. As a check, the sums were repeated with lines of half as many, and with a Fourier series that is smoother from one line to the next, each time with other random shifts. That changes the given tables of Seebeck coefficients and conductivities by 5% or less, with a coefficient's size taken as at least 86 μV/K and at most 500.", "The undoped values hang on the gap, and the coefficient above all on the assumption that electrons and holes have the same relaxation time. At 600 and 900 K they hold only for a perfect crystal, since a real one's defects can outnumber so few carriers. At 300 K so few carriers cross the gap that they aren't given.", "The values without an axis are for grains of all orientations side by side. It can conduct under 5% as well along c as it does at best, so the coefficient there is of little use, and a few carriers of the other sign can set it."]}, "run_times": {"this_property": ["r²SCAN single point, 2 runs (7 atoms): 7 s (75 k-points) and 8 s (243 k-points) on 4 vCPUs (AMD EPYC).", "r²SCAN single point with band energies, 4 runs (7 atoms, 75 k-points): from 7 s (bands at 6 k-points) to 12 s (bands at 50 k-points) on 4 vCPUs (AMD EPYC), summing to 36 s.", "r²SCAN+SOC single point with band energies, 3 runs (7 atoms, 75 k-points): from 19 s (bands at 30 k-points) to 38 s (bands at 40 k-points) on 16 vCPUs (Intel Xeon), summing to 85 s.", "r²SCAN+SOC single point with band energies (7 atoms, 75 k-points, bands at 6 k-points): 29 s on 4 vCPUs (Intel Xeon).", "Gaussian-process model of a hybrid's correction to the bands, 4 runs: 1 to 2 s each on 4 vCPUs (AMD EPYC), summing to 5 s.", "HSE06+SOC single point with band energies, 3 runs (7 atoms, 25 k-points, light settings): from 2.3 min to 5.4 min (both of those: bands at 19 k-points) on 16 vCPUs (Intel Xeon), summing to 10 min.", "HSE06+SOC single point with band energies, 2 runs (7 atoms, 25 k-points, light settings): 13 min (bands at 91 k-points) and 28 min (bands at 125 k-points) on 16 vCPUs (Intel Xeon).", "BoltzTraP2, band interpolation and Boltzmann transport, 3 runs (7 atoms, 18 bands): from 30 s (137 irreducible k-points) to 34 s (192 irreducible k-points) on 4 vCPUs (Intel Xeon), summing to 97 s.", "BoltzTraP2, band interpolation and search for valleys (7 atoms, 18 bands, 101 irreducible k-points): 5 s on 4 vCPUs (Intel Xeon).", "Together these used 14 vCPU-hours."]}}